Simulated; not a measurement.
{"formula": "TlEuS2", "space_group": "R-3m", "property": "dilute substitutional solute", "of": {"solute": "Hf"}, "method": {"name": "r²SCAN+rVV10 supercell, relaxed in a fixed cell and corrected for its strain", "program": "dft", "known_error": "In pure non-magnetic metals, plain r²SCAN missed 22 measured heats of solution by 0.13 eV on average and up to 0.5, 32 changes of volume by 0.6 Å³ and up to 3.8, with transition metals' the worst, and 18 bindings with a vacancy by 0.07 eV and up to 0.2, and all three heats at saturation were 0.3 to 0.7 eV too high; no compound was checked; no magnet was checked in this functional."}, "notes": ["One atom of Hf took the place of one of Eu or Tl or S in an antiferromagnetic supercell of 56 atoms that repeats every 11.0 Å, and the atoms were relaxed in the fixed cell. Each of three unlike sites was calculated.", "The values leave out spin–orbit coupling.", "The remaining notes are on the crystal's structure and ground state.", "r²SCAN can make the volume of a compound of divalent Eu 5% too small. It also binds trivalent Eu too weakly, by about 0.6 eV for each Eu atom beyond its usual error, in our test against measurement."], "caution": "The crystal's structure or ground state is in some doubt; see the notes after the results.", "values": {"replaces": "Eu", "heat_of_solution_from_its_element_eV": -6.32, "chemical_potential_of_the_replaced_atom_for_that_heat_from_its_element_eV": -5.21, "heat_of_solution_at_saturation_eV": -0.45, "change_of_volume_Å3_per_solute_atom": -8.7}, "structure": {"cell": {"a": 4.145, "c": 21.399}, "sites": [["Tl", "3a", 0, 0, 0], ["Eu", "3b", 0, 0, 0.5], ["S", "6c", 0, 0, 0.2362]], "relaxed_in": "r²SCAN+rVV10", "starting_structure": "a calculated one from the Materials Project"}, "ground_state": {"method": "r²SCAN+rVV10", "program": "dft", "energy_above_hull_meV_per_atom": 34, "magnetic_order": "antiferromagnetic"}, "notes_on_the_results": {"notes": ["Its heat of solution on Eu is −6.32 eV, counted from hcp Hf (space group P6_3/mmc), so dissolving it gives off heat. By these energies the host lies above a mixture of other phases, and so can't grow in equilibrium. The conditions that those would set stand in for its growth, and of them the one that favours the solute most is taken, with a chemical potential, counted from the element at 0 K, of −5.21 eV for Eu, in equilibrium with solid TlS from the Materials Project, solid TlEu₂S₃ (structure by analogy) and solid Eu₃S₄ from the Materials Project. The heat would be −5.13 eV on Tl and −0.81 eV on S, in the growth that favours each. At saturation the heat on Eu is −0.45 eV, with chemical potentials, counted from the elements at 0 K, of −5.87 eV for Hf and −5.21 eV for Eu, in equilibrium with solid TlS from the Materials Project, solid TlEu₂S₃ (structure by analogy), solid Eu₃S₄ from the Materials Project and solid Tl₄HfS₄ from the Materials Project. That heat depends on how stable solid TlEu₂S₃ really is, for which only a predicted structure was used. With little or no cost even then, it may dissolve far beyond the dilute limit, or form a compound that isn't listed. The host lies 34 meV per atom above its competing phases of other formulas, and is taken as level with them for the chemical potentials, which is a convention: setting them by the host and some of those phases could move a heat by many times that much.", "With the Hf on Eu, relaxing moves the nearest atoms: 6 S by 0.24 Å inwards. The Hf stays on the site, and as nearest neighbours has 6 S at 2.58 Å. By the cell's stress and the host's bulk modulus, each atom of Hf would shrink the crystal by 8.7 Å³, or 33% of a mean atom's volume. The Hf itself has next to no moment. The cell has a net moment of 6.04 μB.", "On Tl the Hf would change the volume by −6.9 Å³, and has 6 S at 2.62 Å.", "With the Hf on S, a check fails. Of the 37 atoms over 5.0 Å away, it moves 3 by more than the 0.5 Å that is allowed. The largest such move is S's 1.09 Å, so the supercell may be too small for it, or the crystal unstable. It seems to shift the Fermi level of so small a supercell, which can make its energy far too high. That bears only on a much dearer site's figure.", "No site between the atoms was calculated. Each cell was relaxed again after the Hf had been pushed 0.3 Å off its place, so that no symmetry could hold it. That gained no more than 0.02 eV. A lower form may still have been missed. Zero-point motion and the entropy of vibrations are left out.", "The remaining notes are on the crystal's structure and ground state.", "Its Eu has a moment of about 6 μB, which marks it as trivalent, or nearly so. The real trivalent ion has no moment in its ground state, since its orbital moment, which is left out here, cancels its spin. r²SCAN+rVV10 also puts its one empty majority-spin 4f level at or just above the Fermi level, which closes any real gap or makes it far too narrow.", "r²SCAN puts europium's filled 4f states too high, which often closes a gap. In that functional the crystal's electrons nearly fill whole bands, so the real one may well be a semiconductor.", "r²SCAN+rVV10 can choose the wrong magnetic order in a metal."]}, "run_times": {"this_property": ["Choice of a supercell: 2 s on 16 vCPUs (Intel Xeon).", "r²SCAN+rVV10 single point, 4 runs (spin-polarised): from 83 s (8 atoms, 840 k-points) to 14 min (56 atoms, 120 k-points) on 16 vCPUs, summing to 20 min.", "r²SCAN+rVV10 single point, 2 runs (56 atoms, 120 k-points, spin-polarised): 15 to 16 min each on 32 vCPUs (Intel Xeon).", "r²SCAN+rVV10 relaxation in a fixed cell, 9 runs (56 atoms, 12 k-points, spin-polarised): from 1.8 min (4 steps) to 11 min (5 steps) on 16 vCPUs (Intel Xeon), summing to 48 min.", "Together these used 34 vCPU-hours.", "Its runs, timed or not, include those on the perfect crystal, but not any shared ones behind its elements' energies and its competing phases."]}}